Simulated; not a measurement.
{"formula": "Cs3OsCl7", "space_group": "P4/mbm", "property": "magnetic ordering temperature, exchange couplings and magnons", "method": {"name": "r²SCAN+rVV10 fit to collinear orders' energies, with a classical Monte Carlo", "program": "The DFT code and UppASD 6.0.2", "known_error": "On insulators in our tests, it came within a quarter of the measured ordering temperature for 8 of 17, and was mostly too high."}, "notes": ["The couplings are from the energies of collinear orders, with the relaxed crystal held. 9 runs were made, in cells of up to 44 atoms. The k-meshes have 16 to 36 points.", "The magnons are from linear spin-wave theory without anisotropy.", "The Curie–Weiss temperature is much rougher than an ordering temperature, and can have the wrong sign where couplings compete.", "A coupling's neighbours are the number of such pairs that an atom of its first site has, on average.", "With the same couplings, quantum spins S would have mean-field and Curie–Weiss temperatures (S + 1)/S times as large as these classical ones.", "The values leave out spin–orbit coupling.", "The remaining notes are on the crystal's structure and ground state.", "Without a U, the gap in r²SCAN+rVV10 of a compound with moments on an open d shell can be several times too narrow.", "The magnetic orders were compared without spin–orbit coupling, which is strong on Os, and can change which is lowest.", "r²SCAN+rVV10 can choose the wrong magnetic order, or give one to a crystal that really has none."], "caution": "Some of these results are doubtful; see the notes after them.", "structure": {"cell": {"a": 9.877, "c": 7.11}, "sites": [["Cs", "2a", 0, 0, 0], ["Cs", "4h", 0.1789, 0.6789, 0.5], ["Os", "2d", 0, 0.5, 0], ["Cl", "2b", 0, 0, 0.5], ["Cl", "4g", 0.1681, 0.6681, 0], ["Cl", "8k", 0.3822, 0.8822, 0.2321]], "relaxed_in": "r²SCAN+rVV10", "starting_structure": "a calculated one from the Alexandria database"}, "values": {"neel_temperature_K": 11, "mean_field_temperature_K": 19, "curie_weiss_temperature_K": -7.4, "model_keeps_the_order": true, "magnon_bandwidth_meV": 6.3, "fastest_magnon_speed_km_per_s": 3.6, "slowest_magnon_speed_km_per_s": 1.7, "mean_spins_with_what_they_induce_μB": {"Os": 2.0}, "chief_couplings": [{"pair": "Os–Os", "distance_Å": 6.98, "neighbours": 4, "spins": "parallel", "J_meV": 0.36}, {"pair": "Os–Os", "distance_Å": 7.11, "neighbours": 2, "spins": "opposed", "J_meV": -1.69}]}, "ground_state": {"method": "r²SCAN+rVV10", "program": "dft", "energy_above_hull_meV_per_atom": 36, "magnetic_order": "antiferromagnetic"}, "notes_on_the_results": {"notes": ["They are fitted to E = −Σ J e·e over pairs of unit vectors, so a positive J favours parallel spins. There are 2 couplings, out to 7.1 Å, which take in those of longer bonds. The fit misses the energies by 0.10 meV per spin, where those energies span 4.8 meV per spin. So large a misfit could hide weak couplings that matter, so the results are rough.", "All of one atom's couplings add up to: Os +4.83 meV. In such a sum each counts as positive where it favours this order. In the model, parallel spins lie 3.4 meV per spin above this order, with the structure held.", "In the model this order is stable against every small turn, so no spiral, canting or other order lies lower.", "The remaining notes are on the crystal's structure and ground state.", "By the formula's charges, its Os has four 5d electrons, and in an octahedron spin–orbit coupling usually leaves such an ion with no moment (J = 0). So the real crystal may well have no moments on Os, and no order of them. In our tests K₂OsBr₆ and Ba₂YIrO₆ kept their moments even with the coupling, though both are really non-magnetic (Warzanowski et al., doi:10.1103/PhysRevB.108.125120, 2023; and Hammerath et al., arXiv:1707.06027, 2017)."]}, "run_times": {"this_property": ["r²SCAN+rVV10 single point, 9 runs (spin-polarised): from 13 s (44 atoms, 18 k-points) to 57 s (44 atoms, 16 k-points) on 16 vCPUs, summing to 4.6 min.", "UppASD, classical Heisenberg Monte Carlo temperature scan with the model's ground state and spin waves (4 spins and 12 couplings per cell, supercells of some thousands of spins): 20 s on 16 vCPUs (AMD EPYC).", "Together these used 79 vCPU-minutes."]}}